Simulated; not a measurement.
{"formula": "Pb(OH)Cl", "space_group": "C2/m", "property": "point defect", "of": {"defect": "C on O's site"}, "method": {"name": "DD-RSH-CAM supercell at one k-point, with the atoms held where r²SCAN+rVV10 left them after a search in PBEsol, and corrected for its size", "program": "VASP 6.6.1, with our DFT code for the band gap and the permittivities, and pydefect 0.10.1 for the correction", "known_error": "Four deep acceptors' levels were 0.4 to 1.2 eV deeper than measured."}, "notes": ["Charges from +4 to −4 were calculated, in a supercell of 64 atoms whose images lie 10.8 Å apart. There, at one mean-value k-point, away from Γ, VASP relaxed 33 defect structures with PBEsol, and then, with r²SCAN+rVV10, the best at each charge that the defect held. A relaxation stops, often at its first step in the second functional, once it is predicted to gain under 4 meV more in the first or 8 meV in the second, and that gain is counted. One that runs out of steps may have up to 50 meV left. The size correction (after Kumagai and Oba) uses a static permittivity of 15 to 27 by axis.", "Only the nearest neighbours are listed, so longer bonds may be left out.", "In our tests on nine oxides of Zn, Cd or main-group metals, DD-RSH-CAM's gap was always wider than the measured one, by 0.7 eV on average. So this gap may be too wide, and levels may lie nearer one edge or both than is given.", "The remaining notes are on the crystal's structure and ground state.", "The gap in r²SCAN+rVV10 is typically 20 to 30% too narrow, by our tests.", "With spin–orbit coupling a gap in r²SCAN+rVV10 is usually too narrow, so it needn't be nearer the real one than the gap without."], "caution": "Some of these results are doubtful; see the notes after them.", "values": {"host_band_gap_eV": 4.61, "stable_charges": [4, 3, 2, 1, 0, -2], "further_charges_may_be_stable": true, "transition_levels": [{"charges": "+4/+3", "above_valence_band_eV": 1.57, "below_conduction_band_eV": 3.04}, {"charges": "+3/+2", "above_valence_band_eV": 1.85, "below_conduction_band_eV": 2.76}, {"charges": "+2/+1", "above_valence_band_eV": 2.3, "below_conduction_band_eV": 2.31}, {"charges": "+1/0", "above_valence_band_eV": 2.83, "below_conduction_band_eV": 1.78}, {"charges": "0/-2", "above_valence_band_eV": 3.09, "below_conduction_band_eV": 1.52}]}, "structure": {"cell": {"a": 10.811, "b": 3.996, "c": 7.202, "beta": 117.46}, "sites": [["Pb", "4i", 0.1716, 0, 0.2379], ["O", "4i", 0.2002, 0, 0.5875], ["H", "4i", 0.1177, 0, 0.6078], ["Cl", "4i", 0.4334, 0, 0.1928]], "relaxed_in": "r²SCAN+rVV10", "starting_structure": "a measured one from the Crystallography Open Database"}, "ground_state": {"method": "r²SCAN+rVV10", "program": "our DFT code", "energy_above_hull_meV_per_atom": 0, "magnetic_order": "none"}, "repeats": [{"of": "the study of a defect in DD-RSH-CAM", "report": ["Our DFT code repeated one DD-RSH-CAM run for each charge that counts, on the structure that was picked from VASP's runs, with its own PAW files. Counting from the valence-band top, it has (+4/+2) at 1.68 eV; (+2/+1) at 2.30 eV; (+1/0) at 2.77 eV; (0/−2) at 3.04 eV, where VASP has (+4/+3) at 1.57 eV; (+3/+2) at 1.85 eV; (+2/+1) at 2.30 eV; (+1/0) at 2.83 eV; (0/−2) at 3.09 eV. VASP's values are in brackets. The gap, the step from the supercell's k-point to the true valence-band top and the permittivity weren't repeated. Our DFT code's orbitals weren't examined, so VASP's runs decide which states count."], "run_times": {"this_calculation": ["Our DFT code, DD-RSH-CAM single point, 10 runs (64 atoms, 1 k-point): from 3.2 min (charged cell) to 15 min (spin-polarised, charged cell) on 16 vCPUs, summing to 58 min.", "pydefect, finite-size charge corrections, 8 runs: 2 s each on 4 vCPUs (Intel Xeon), summing to 16 s.", "Our DFT code, r²SCAN+rVV10 single point with band energies (8 atoms, 144 k-points, bands at 26 k-points): 9 s on 4 vCPUs (Intel Xeon).", "Together these used 15 vCPU-hours."]}}], "notes_on_the_results": {"notes": ["VASP then ran DD-RSH-CAM on nine of the defect's structures and on the perfect cell, with the atoms held. Those are the states that were stable in r²SCAN or might become so, and the hybrid hasn't tested any other charge. The valence-band top is the perfect cell's highest level, moved by r²SCAN's step from its k-point to the true top, and the gap of 4.6 eV is DD-RSH-CAM's by our DFT code. These values leave out spin–orbit coupling, which narrows the ground state's gap by 0.29 eV. DD-RSH-CAM's share of exact exchange falls from 100% at short range to 23% at long range, which is the inverse of the crystal's electronic permittivity, and is half way between at 0.4 Å.", "As the Fermi level rises through the gap, the defect's charge goes from +4 to +3, then +2, then +1, then 0, then −2. (+4/+3) lies 1.57 eV above the valence-band top and 3.04 eV below the conduction-band bottom. (+3/+2) lies 1.85 eV above the valence-band top and 2.76 eV below the conduction-band bottom. (+2/+1) lies 2.30 eV above the valence-band top and 2.31 eV below the conduction-band bottom. (+1/0) lies 2.83 eV above the valence-band top and 1.78 eV below the conduction-band bottom. (0/−2) lies 3.09 eV above the valence-band top and 1.52 eV below the conduction-band bottom. It takes more than one electron at once, but there the charge −1 lies 0.03 eV higher, so near that a negative U isn't shown.", "Counting from the valence-band top, the study from r²SCAN+rVV10's energies, in HSE06's gap of 3.8 eV, has (+4/+3) at 1.05 eV; (+3/+2) at 1.07 eV; (+2/+1) at 1.46 eV; (+1/0) at 2.13 eV; (0/−1) at 2.21 eV; (−1/−2) at 2.49 eV. That puts (+4/+3) 2.74 eV, (+3/+2) 2.71 eV, (+2/+1) 2.32 eV, (+1/0) 1.66 eV, (0/−1) 1.57 eV and (−1/−2) 1.29 eV below HSE06's conduction-band bottom.", "At a charge of −2, it has 1 H at 1.09 Å, where O had 1 H at 0.97 Å. At a charge of 0, it has 1 H at 1.10 Å, where O had 1 H at 0.97 Å, and lies 0.8 Å off the site, and one H atom has moved 1.4 Å off its site. At a charge of +1, with one unpaired electron and 52% of the atoms' spin on one C, it has 1 H at 1.10 Å, where O had 1 H at 0.97 Å, and lies 0.6 Å off the site, and one H atom has moved 1.6 Å towards the defect's site. At a charge of +2, it has 1 H at 1.10 Å and 1 O at 1.30 Å, where O had 1 H at 0.97 Å, and lies 1.6 Å off the site, and one H atom has moved 1.7 Å off its site. At a charge of +3, with one unpaired electron and 53% of the atoms' spin on one C, it has 1 H at 1.10 Å, where O had 1 H at 0.97 Å, and lies 1.7 Å off the site, and 2 H atoms have moved 0.9 to 1.1 Å off their sites.", "At a charge of +4, DD-RSH-CAM leaves a force of 2.9 eV/Å, net of any in the perfect cell, on an atom, so that state might gain up to some tenths of an eV by relaxing.", "At a charge of +4 at least one starting structure didn't settle, or rearranged the whole cell, and is left out."]}, "run_times": {"this_property": ["Our DFT code, r²SCAN DFPT permittivity and Born charges with their ground state (8 atoms, 72 k-points, further k-points of its own for the field's response): 13 s on 16 vCPUs (AMD EPYC).", "Our DFT code, RPA@r²SCAN dielectric matrix at one q-point with its ground state (8 atoms, 4 k-points, 1,239 empty bands, 150 eV screening cutoff): 9 s on 16 vCPUs (AMD EPYC).", "Our DFT code, DD-RSH-CAM single point (8 atoms, 36 k-points): 12 s on 16 vCPUs (AMD EPYC).", "Our DFT code, DD-RSH-CAM's screened stand-in single point with band energies (8 atoms, 36 k-points, bands at 2 k-points): 17 s on 16 vCPUs (AMD EPYC).", "Our DFT code, r²SCAN single point, 2 runs (8 atoms): 6 s (72 k-points) and 9 s (288 k-points) on 4 vCPUs (AMD EPYC).", "Our DFT code, r²SCAN single point with band energies, 3 runs (8 atoms, 72 k-points): from 7 s (bands at 29 k-points) to 11 s (bands at 150 k-points) on 4 vCPUs (AMD EPYC), summing to 25 s.", "Our DFT code, HSE06 single point with band energies (8 atoms, 36 k-points, bands at 2 k-points): 16 s on 16 vCPUs (AMD EPYC).", "Our DFT code, r²SCAN single point with band energies (8 atoms, 144 k-points, bands at 4 k-points): 9 s on 4 vCPUs (AMD EPYC).", "Our DFT code, r²SCAN DFPT Γ-point phonons, permittivity and Born charges with their ground state (8 atoms, 72 k-points, further k-points of its own for the field's response): 15 s on 16 vCPUs (AMD EPYC).", "Our DFT code, r²SCAN DFPT Γ-point phonons with their ground state (8 atoms, 288 k-points): 18 s on 16 vCPUs (AMD EPYC).", "pydefect, finite-size charge corrections, 44 runs: 2 to 3 s each on 4 vCPUs, summing to 1.9 min.", "Its runs, timed or not, include those on the perfect crystal, and the semilocal search for the defect's structures."]}}